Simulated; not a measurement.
{"formula": "C9H10EuN3O9", "space_group": "P-1", "property": "relaxed structure and formation energy", "method": {"name": "r²SCAN+rVV10", "program": "dft", "known_error": "On molecular and organic crystals with hydrogen in our tests, none with a Hubbard U, it put 14 formation energies 0.1 eV per atom below their measured enthalpies, and made volumes 5% too small, on average. Its competing phases and elements may have used one too. Put on one zero, their energies agreed within 0.13 meV per atom in nine of ten, but about one magnetic run in fifty ended in another state."}, "notes": ["The hull is built from a list of measured and predicted phases of these elements, in the same method. Most of those were relaxed by a learned potential and then loosely by DFT, which in a few left the potential's cell as it was.", "The formation energy leaves out zero-point energy, which matters with so much hydrogen, and in our tests those of compounds rich in N–H bonds lay 0.06 to 0.19 eV per atom below their measured enthalpies.", "An organic compound can lie far above the hull and still keep, since its bonds change only over high barriers.", "The groups are judged by their atoms' distances, and leave out bonds to metals.", "A label such as C1 counts that element's sites, in the structure's order.", "Our list of phases has no other structure of this formula, so none was compared.", "r²SCAN puts Eu's filled 4f levels too high, which narrows the gap of a compound of divalent Eu or closes it, and its volume can be 5% too small. It also binds trivalent Eu too weakly, by about 0.6 eV for each Eu atom beyond its usual error, in our test against measurement.", "Beside the open 4f shell of trivalent Ce, Eu or Yb, the gap in r²SCAN+rVV10 usually opens at the 4f levels, and was 4 to 8 times too narrow in our tests on five oxides.", "r²SCAN+rVV10 can choose the wrong magnetic order, or give one to a crystal that really has none."], "caution": "Some of these results are doubtful; see the notes after them.", "structure": {"cell": {"a": 7.995, "b": 9.111, "c": 10.081, "alpha": 66.05, "beta": 73.41, "gamma": 81.64}, "sites": [["Eu", "2i", 0.1199, 0.4428, 0.2049], ["C", "2i", 0.0263, 0.5887, 0.4562], ["C", "2i", 0.0659, 0.7833, 0.8888], ["C", "2i", 0.1822, 0.9175, 0.8449], ["C", "2i", 0.223, 0.9513, 0.9575], ["C", "2i", 0.2509, 1.0043, 0.6937], ["C", "2i", 0.3312, 0.0735, 0.9225], ["C", "2i", 0.3663, 0.1236, 0.6577], ["C", "2i", 0.4054, 0.1572, 0.7697], ["C", "2i", 0.4776, 0.4652, 0.9491], ["O", "2i", -0.0115, 0.786, 0.794], ["O", "2i", 0.013, 0.3222, 0.4705], ["O", "2i", 0.0493, 0.671, 0.0155], ["O", "2i", 0.1041, 0.6299, 0.3211], ["O", "2i", 0.1812, 0.9573, 0.367], ["O", "2i", 0.1958, 0.5094, 0.7264], ["O", "2i", 0.321, 0.4359, 0.9728], ["O", "2i", 0.3394, 0.2293, 0.2857], ["O", "2i", 0.3983, 0.5568, 0.1506], ["N", "2i", 0.4478, 0.6864, 0.4555], ["N", "2i", 0.4603, 0.2239, 0.5215], ["N", "2i", 0.4791, 0.7239, 0.3079], ["H", "2i", 0.0944, 0.0296, 0.319], ["H", "2i", 0.1218, 0.8574, 0.4314], ["H", "2i", 0.1648, 0.8794, 0.0741], ["H", "2i", 0.2197, 0.9778, 0.608], ["H", "2i", 0.2516, 0.4694, 0.8099], ["H", "2i", 0.2812, 0.5696, 0.6348], ["H", "2i", 0.3007, 0.1185, 0.3268], ["H", "2i", 0.3578, 0.1021, 1.0087], ["H", "2i", 0.3973, 0.2348, 0.3578], ["H", "2i", 0.421, 0.6637, 0.267]], "relaxed_in": "r²SCAN+rVV10", "before_relaxation": {"source": "a measured one from the Crystallography Open Database", "space_group": "P-1", "cell": {"a": 7.965, "b": 9.293, "c": 10.041, "alpha": 66.86, "beta": 72.97, "gamma": 83.5}, "sites": [["Eu", "2i", 0.1221, 0.448, 0.2052], ["C", "2i", 0.0281, 0.5863, 0.4567], ["C", "2i", 0.0759, 0.7651, 0.891], ["C", "2i", 0.1876, 0.9042, 0.8471], ["C", "2i", 0.223, 0.9418, 0.9607], ["C", "2i", 0.2565, 0.9912, 0.6962], ["C", "2i", 0.3279, 0.0658, 0.9256], ["C", "2i", 0.3676, 0.1153, 0.6602], ["C", "2i", 0.4027, 0.1505, 0.7724], ["C", "2i", 0.4762, 0.4617, 0.9523], ["O", "2i", 0.0003, 0.7622, 0.7982], ["O", "2i", 0.0085, 0.3282, 0.4677], ["O", "2i", 0.0642, 0.6569, 0.0165], ["O", "2i", 0.1051, 0.6276, 0.3203], ["O", "2i", 0.1729, 0.9669, 0.3535], ["O", "2i", 0.1865, 0.5007, 0.731], ["O", "2i", 0.3193, 0.4267, 0.9815], ["O", "2i", 0.3224, 0.2423, 0.2845], ["O", "2i", 0.3987, 0.5596, 0.1486], ["N", "2i", 0.4494, 0.6892, 0.4546], ["N", "2i", 0.4609, 0.2174, 0.5221], ["N", "2i", 0.4832, 0.7278, 0.3052], ["H", "2i", 0.069, 0.002, 0.366], ["H", "2i", 0.143, 0.873, 0.409], ["H", "2i", 0.1736, 0.8806, 0.0613], ["H", "2i", 0.2305, 0.9686, 0.622], ["H", "2i", 0.234, 0.47, 0.803], ["H", "2i", 0.267, 0.556, 0.657], ["H", "2i", 0.296, 0.147, 0.317], ["H", "2i", 0.3483, 0.0923, 0.9997], ["H", "2i", 0.379, 0.247, 0.342], ["H", "2i", 0.432, 0.676, 0.269]]}}, "values": {"formation_energy_eV_per_atom": -0.827, "energy_above_hull_meV_per_atom": 159, "cohesive_energy_eV_per_atom": 5.05, "band_gap_eV": 0.32, "gap_is_direct": false, "least_direct_gap_eV": 0.34, "density_g_per_cm3": 2.36, "volume_Å3_per_atom": 10.04, "magnetic_order": "ferromagnetic", "kind_of_order_is_decided_in_this_method": false, "net_moment_μB_per_formula_unit": 6.0, "covalent_groups_of_non_metals_per_formula_unit": {"C2O4": 1, "C7H4N3O2": 1, "H2O": 3}, "dimensions_of_bonding": 2, "is_polar": false, "nearest_neighbours_Å": {"O–H": 0.97, "N–H": 1.03, "C–H": 1.08, "C–O": 1.25, "N–N": 1.3, "C–N": 1.35, "C–C": 1.38, "Eu–O": 2.31}, "neighbours": {"Eu": "8 O at 2.31 to 2.46 Å", "C1, C2 and C9": "2 O at 1.25 to 1.27 Å (122 to 126° apart) and 1 C at 1.49 to 1.55 Å", "C3": "3 C (1 at 1.39, 1 at 1.42 and 1 at 1.49 Å)", "C4, C5 and C6": "1 H at 1.08 Å and 2 C at 1.38 to 1.42 Å (C–C–C 116 to 122°)", "C7 and C8": "1 N at 1.35 to 1.37 Å and 2 C at 1.39 to 1.41 Å", "O1, O2, O3, O4, O7 and O9": "1 C at 1.25 to 1.27 Å and 1 Eu at 2.31 to 2.45 Å", "O5": "2 H at 0.97 and 0.98 Å (105° apart)", "O6 and O8": "2 H at 0.98 to 0.99 Å (106 to 108° apart) and 1 Eu at 2.44 to 2.46 Å", "N1": "2 N at 1.30 and 1.34 Å (109° apart)", "N2": "1 N at 1.30 Å and 1 C at 1.37 Å (N–N–C 108°)", "N3": "1 H at 1.03 Å, 1 N at 1.34 Å and 1 C at 1.35 Å (N–N–C 111°)", "H1, H2 and H5": "1 O at 0.97 to 0.98 Å, facing 1 O at 1.76 to 1.85 Å (O–H···O 156 to 170°)", "H3, H4 and H8": "1 C at 1.08 Å", "H6 and H9": "1 O at 0.98 to 0.99 Å, facing 1 N at 1.82 to 1.91 Å (O–H···N 167 to 180°)", "H7": "1 O at 0.98 Å, facing 1 O at 1.71 Å (O–H···O 161°)", "H10": "1 N at 1.03 Å, facing 1 O at 1.86 Å (N–H···O 159°)"}, "lowest_mixture_of_other_formulas": [{"formula": "NH4HCO3", "space_group": "Pccn", "share_of_atoms": 0.625, "formation_energy_eV_per_atom": -0.965, "structure_is_from": "the Materials Project"}, {"formula": "C", "share_of_atoms": 0.188}, {"formula": "EuCO3", "space_group": "Pnma", "share_of_atoms": 0.156, "formation_energy_eV_per_atom": -2.442, "structure_is_from": "the Materials Project"}, {"formula": "N2", "space_group": "P4_2/mnm", "share_of_atoms": 0.031, "formation_energy_eV_per_atom": -0.047, "structure_is_from": "the Materials Project"}], "energy_above_that_mixture_meV_per_atom": 159}, "measured": ["Measured at an unlisted temperature: a = 7.965 Å, b = 9.293 Å, c = 10.041 Å, α = 66.86°, β = 72.97° and γ = 83.50° (Zhang and Li, Zeitschrift für Kristallographie - New Crystal Structures, 2022; COD 8107264). The relaxed volume is 1.6% smaller. In the measured cell, the relaxed fractional coordinates put every atom but H within 0.23 Å of its measured place, and every H within 0.44 Å. A measured place of H is often rough, above all where it was found with X-rays, which hardly see H and put it too near the atom that it is bonded to. One Eu atom's 8 nearest O in the measured crystal lie at a mean of 2.35 Å, and in the relaxed one the same atoms lie at a mean of 2.40 Å. Either the calculation or the measurement may be at fault, since published coordinates are often much less sure than the cell."], "notes_on_the_results": {"notes": ["DFT reaches this structure both by itself and after a learned potential has taken the relaxation's first steps. No distortion of lower symmetry was looked for, except any that an order of spins or orbitals brings, so the crystal may be unstable against one.", "Another state ties with parallel spins, which are shown by convention.", "The lowest orders that were compared lie within 1 meV per magnetic atom of each other, so in this method the crystal would order only below about 10 K, if at all, unless other pairs of spins couple more strongly.", "The strongest bonds, judged by their lengths, form layers and separate H₂O groups, and the shortest contact between those is O–H at 1.71 Å. Between atoms other than H it is O–O at 2.66 Å.", "The formation energy is relative to distorted bcc Eu (antiferromagnetic in r²SCAN+rVV10), graphite, O₂ molecules, N₂ molecules and H₂ molecules.", "Its Eu has a moment of about 6 μB, which marks it as trivalent, or nearly so. The real trivalent ion has no moment in its ground state, since its orbital moment, which is left out here, cancels its spin. r²SCAN+rVV10 also puts its one empty majority-spin 4f level at or just above the Fermi level, which closes any real gap or makes it far too narrow.", "The magnetic order is undecided, since the lowest states are too close to rank with confidence.", "The band gap is indirect, from the zone-boundary point k = (0.5, 0, 0.5) to Γ. Both edges of the gap belong to the majority spin. The least direct gap within one spin lies at the zone-boundary point k = (0.5, 0, 0.5). Here k is in the reciprocal axes of the conventional cell."]}, "run_times": {"relaxation_and_ground_state": ["The learned potential PET-OMat, first guess at the structure, which DFT may not use (64 atoms): 27 s on 4 vCPUs (Intel Xeon).", "r²SCAN+rVV10 single point, 25 runs (spin-polarised): from 21 s (64 atoms, 18 k-points) to 97 s (64 atoms, 96 k-points) on 16 vCPUs (AMD EPYC), summing to 19 min.", "r²SCAN+rVV10 relaxation, 5 runs (spin-polarised): from 54 s (64 atoms, 36 k-points, 2 steps) to 4.9 min (64 atoms, 60 k-points, 15 steps) on 16 vCPUs (AMD EPYC), summing to 9.8 min.", "r²SCAN+rVV10 single point with band energies, 2 runs (64 atoms, 60 k-points, spin-polarised): 80 s (bands at 44 k-points) and 2.6 min (bands at 150 k-points) on 16 vCPUs (AMD EPYC).", "Together these used 8.7 vCPU-hours."]}}